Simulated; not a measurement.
{"formula": "Bi2Se3", "space_group": "R-3m", "property": "relaxed structure and ground state", "method": {"name": "LDA", "program": "dft", "in_general": "The crystal is relaxed with density functional theory in a plane-wave PAW code, using LDA, the local density approximation, with spin. DFT starts from a learned potential's guess (PET-MAD or PET-OMat) where that lies near the starting structure, and from the starting structure too where the guess goes far. A few collinear magnetic orders are tried wherever a moment survives, and the relaxation keeps the starting symmetry unless such an order lowers it. All this is at 0 K, for perfectly ordered crystals, without zero-point energy, spin–orbit coupling, a Hubbard U or long-range dispersion forces.", "caveats": ["Its PAW files were made for PBE, and in tests two programs' LDA formation energies typically differed by 0.01 eV per atom, and by 0.02 in oxides."]}, "values": {"volume_Å3_per_atom": 27.19, "density_g_per_cm3": 8.0, "formation_energy_eV_per_atom": -0.364, "band_gap_eV": 0.0, "magnetic_order": "none"}, "structure": {"cell": {"a": 4.103, "c": 27.97}, "sites": [["Bi", "6c", 0, 0, 0.4012], ["Se", "3a", 0, 0, 0], ["Se", "6c", 0, 0, 0.2096]], "relaxed_in": "LDA", "starting_structure": "a measured one from the Crystallography Open Database", "before_relaxation": {"space_group": "R-3m", "cell": {"a": 4.143, "c": 28.636}, "sites": [["Bi", "6c", 0, 0, 0.4008], ["Se", "3a", 0, 0, 0], ["Se", "6c", 0, 0, 0.2117]]}}, "measured": ["Measured at an unlisted temperature: a = 4.143 Å and c = 28.636 Å (Nakajima, Journal of Physics and Chemistry of Solids, 1963; COD 9011965). The relaxed volume is 4.2% smaller. In the measured cell, the relaxed fractional coordinates put every atom within 0.06 Å of its measured place."], "notes_on_the_results": {"notes": ["Relaxed Bi₂Se₃: space group R-3m, 5 atoms in the primitive cell, 27.19 Å³ per atom, 8.00 g/cm³", "Neighbours: Bi has 6 Se (3 at 2.84 and 3 at 3.04 Å) [BiSe₆ octahedron, angles 85 to 93°]. Se1 has 6 Bi at 3.04 Å. Se2 has 3 Bi at 2.84 Å.", "The strongest bonds, judged by their lengths, form layers, and the shortest contact between those is Se–Se at 3.37 Å.", "Formation energy: −0.364 eV per atom, from rhombohedral Bi (space group R-3m) and trigonal Se (space group P3_121).", "Magnetism: no moments survive from a start with parallel spins.", "Band gap (LDA): none, or under 0.05 eV, as the valence and conduction bands touch or nearly do. They are at most 0.03 eV apart, and the search goes no further. The density of states at the Fermi level, averaged over about 0.1 eV, is under 0.02 per eV per atom."]}, "run_times": {"this_calculation": ["LDA single point, 3 runs (5 atoms): from 4 s (338 k-points, light settings) to 11 s (100 k-points, spin-polarised) on 4 vCPUs (Intel Xeon), summing to 23 s.", "LDA relaxation, 3 runs (5 atoms): from 31 s (144 k-points, 7 steps) to 70 s (722 k-points, 5 steps) on 4 vCPUs (Intel Xeon), summing to 2.8 min.", "LDA single point with band energies, 2 runs (5 atoms, 392 k-points): 5 s (bands at 3 k-points) and 15 s (bands at 208 k-points) on 4 vCPUs (Intel Xeon).", "LDA single point with band energies (5 atoms, 392 k-points, bands at 610 k-points): 22 s on 16 vCPUs (Intel Xeon).", "Together these used 20 vCPU-minutes."]}}